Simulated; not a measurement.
{"formula": "AgAuP3", "space_group": "C2/m", "property": "Bader charges", "method": {"name": "r²SCAN, with Bader's analysis of the density", "program": "our DFT code", "known_error": "In our tests on over 100 crystals, our DFT code's and VASP's mean charges of an element differed by 0.01 e in the median, and by about 0.3 e at most, in perchlorates, where our DFT code's match a calculation with all the electrons."}, "notes": ["Sites are numbered by element in the order of the structure's list, and are given only where an element's atoms differ by 0.05 e or more.", "A Bader charge is not an oxidation state: in a salt it's usually smaller, and in an alloy it also counts how the atoms share the space.", "Our own script averages the atoms' charges, and gives any maximum of the density on a bond between two like atoms of a non-metal or metalloid to those atoms.", "The values leave out spin–orbit coupling."], "caution": "The crystal's structure or ground state is in some doubt; see the notes after the results.", "values": {"mean_charges_e": {"Ag": 0.21, "Au": -0.13, "P": -0.03}, "charges_of_unlike_sites_e": {"P1": 0.01, "P2": -0.05}, "mean_basin_volumes_Å3": {"Ag": 20.2, "Au": 23.7, "P": 17.9}}, "structure": {"cell": {"a": 5.829, "b": 14.81, "c": 4.727, "beta": 106.85}, "sites": [["Ag", "4e", 0.25, 0.25, 0], ["Au", "4h", 0, 0.1096, 0.5], ["P", "4i", 0.3171, 0, 0.0335], ["P", "8j", 0.1671, 0.3802, 0.681]], "relaxed_in": "r²SCAN", "starting_structure": "a calculated one, made by putting other elements into a structure from the Materials Project or the Crystallography Open Database and relaxing it with the learned potential PET-OMat"}, "ground_state": {"method": "r²SCAN", "program": "our DFT code", "energy_above_hull_meV_per_atom": 7, "magnetic_order": "none"}, "notes_on_the_results": {"notes": ["The remaining notes are on the crystal's structure and ground state.", "The crystal lies 7 meV per atom above another structure of this formula, one from our own calculations in space group C2/m too but with its atoms arranged differently.", "In r²SCAN, a gap as narrow as this crystal's is often half the real one, or less."]}, "run_times": {"this_property": ["Our DFT code, r²SCAN single point with Bader charges (10 atoms, 240 k-points): 31 s on 4 vCPUs (AMD EPYC)."]}}